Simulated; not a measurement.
{"material": "amorphous SiO₂/largely crystalline HfO₂ with an oxide layer of 75% Zr and 25% La", "family": "dipole layers between amorphous silica and largely crystalline hafnia", "design": {"dopant": "La", "codopant": "Zr", "share": 75}, "added_cations_1e14_per_cm2": {"La": 1.81, "Zr": 5.44}, "method": "Learned potentials made this structure. NEP89 quenched the two films, and PET-MAD relaxed them, and then, with every mass set to 25 u, melted the middle of the stack at 5000 K, held it at 3200 K for 4.5 ps, cooled it to 1400 K in 9 ps and then to 100 K, and relaxed it. r²SCAN at 500 eV (PAW, Γ point, dipole correction) then relaxed it for up to 12 steps, towards 0.12 eV/Å. Atoms tagged 0 stayed where the potentials put them, and those tagged 2 moved as one body. The undoped stacks' and crystalline oxides' values were calculated beforehand in the DFT code, with the same PAW files. A threshold shift is the vacuum step of a blank, which is the same stack with a layer of HfO₂, less this stack's.", "check_against_measurements": "This method missed its check: for six elements, differences between mean shifts were 0.32 V off, where 0.25 was allowed and predicting no change gives 0.44. That supports a large change's direction, and not its size. The other quantities are unchecked. No measured shift was compared for Zr.", "limits": "There is no silicon channel, gate metal or fixed charge, and the layer was put at the interface by hand. The potentials have no explicit long-range electrostatics. PET-MAD's energies favour large dipoles more than r²SCAN's do, so it probably exaggerates differences between layers. The slab's free faces can set its gap. The melt's height is fixed by an assumed volume for each oxide, which the added thickness mostly repeats.", "note": "This is one small glass. Its step scatters from glass to glass by 0.6 to 1.2 V, depending on the layer, so only the mean of many is a prediction. A state's shares are as the DFT code divides it among the atoms, and another division would give other shares.", "zero_of_the_shifts": "The blank only adds HfO₂ to HfO₂, which should shift nothing, yet its vacuum step lies 0.26 ± 0.05 V from that of the stack with no layer, for an unknown cause. So the zero of these shifts is unsure by about that much, and those from the blank were mostly more negative than the measured ones. This layer's mean shift is negative from the blank and positive from the stack with no layer, so the calculation doesn't show which way it moves a threshold.", "threshold_shift_of_all_cells_V": {"mean": -0.254, "standard_error": 0.067, "cells": 128, "mean_from_the_stack_with_no_layer": 0.01}, "r2SCAN": {"vacuum_step_hafnia_less_silica_eV": -1.233, "slab_gap_eV": 3.809, "highest_filled_state_shares": {"O": 0.95, "Si": 0.03, "Hf": 0.0, "La": 0.0, "Zr": 0.02}, "lowest_empty_state_shares": {"O": 0.37, "Si": 0.01, "Hf": 0.16, "La": 0.06, "Zr": 0.39}, "threshold_shift_V": 0.283, "largest_force_left_eV_per_angstrom": 0.05, "dopants": {"La": {"effective_coordination_number": 5.33, "oxygen_bond_angstrom": 2.424, "share_of_its_oxygens_on_Si": 1.0, "share_of_its_oxygens_on_Hf": 0.0}, "Zr": {"effective_coordination_number": 5.19, "oxygen_bond_angstrom": 2.061, "share_of_its_oxygens_on_Si": 0.46, "share_of_its_oxygens_on_Hf": 0.42}}, "Si_O_Si_bridges": 40, "oxygens_on_one_Si": 17, "O_O_bonds": 0}, "structure_from_the_learned_potentials": {"cell_angstrom": [10.5, 10.5, 29.0], "elements": "O O O O Si O O Si O O O Si O O Si O O Si O O O O O O O O O O Si O Si O Si O O Si O Si O O O O Si O Si O O Si O O Si Si Si O O Si O O O O O Si Si O Si Si O Si Si Si O O O O O O O O O O Hf Hf Hf Hf Hf O Hf O O Hf Hf O O O O O O O O Hf O O O Hf Hf O Hf O O Hf Hf O Hf O O Hf O O O O O O Hf O O Hf Hf Hf O O Hf Hf Hf O Hf O O O O O O O O O La O O O O O O O O O O O Zr O Zr O Zr Zr Zr Zr O La O", "tags": "01000010101100001000110010110110011101110110101010101000111111100011011021212121222121112212122222112212122111122221211112211211211122221111122111111111111111111111111", "positions_angstrom": [[1.927, 1.31, 7.65], [8.555, 6.859, 15.767], [3.949, 4.829, 5.878], [0.362, 1.265, 5.529], [1.901, 1.433, 6.017], [4.692, 8.739, 5.394], [10.491, 5.196, 11.94], [2.369, 4.428, 6.008], [2.801, 1.323, 13.225], [0.579, 6.617, 7.452], [4.642, 5.87, 14.102], [7.599, 4.275, 11.668], [9.398, 4.539, 7.229], [5.057, 4.369, 8.079], [8.849, 8.543, 6.074], [2.846, 0.21, 5.502], [0.727, 9.749, 11.983], [0.757, 1.27, 8.766], [10.086, 7.746, 5.353], [2.122, 8.178, 5.873], [6.809, 8.187, 12.453], [1.291, 3.14, 11.808], [7.41, 8.107, 5.441], [7.438, 3.297, 8.455], [5.707, 2.44, 9.901], [5.612, 6.641, 6.688], [4.775, 8.157, 9.796], [2.207, 8.094, 10.393], [5.364, 5.053, 6.648], [3.662, 3.89, 12.554], [4.853, 1.206, 10.516], [6.166, 9.104, 7.512], [8.04, 3.655, 6.978], [3.406, 1.821, 10.833], [0.226, 4.938, 9.544], [8.782, 8.372, 9.281], [9.86, 1.13, 7.961], [4.219, 8.979, 16.451], [5.803, 0.662, 11.687], [0.241, 2.423, 9.779], [2.357, 2.89, 5.455], [8.138, 9.801, 9.631], [0.133, 3.91, 10.854], [6.804, 4.389, 6.167], [2.749, 2.57, 12.163], [1.598, 4.3, 7.464], [3.651, 8.998, 12.243], [5.981, 8.136, 6.205], [9.294, 7.71, 12.634], [1.528, 5.65, 5.254], [7.72, 2.008, 13.727], [9.491, 1.085, 6.374], [6.088, 3.814, 9.207], [8.904, 10.156, 5.922], [3.611, 9.394, 7.7], [0.962, 7.053, 5.935], [7.038, 2.988, 12.527], [10.277, 8.292, 9.868], [8.024, 7.237, 10.226], [1.176, 10.443, 9.561], [6.57, 4.711, 10.458], [7.925, 7.208, 11.87], [3.687, 7.896, 11.013], [8.875, 8.168, 7.648], [4.966, 9.235, 8.591], [0.256, 5.11, 7.967], [3.999, 6.401, 11.555], [3.634, 5.504, 12.893], [3.306, 9.262, 6.101], [0.979, 9.144, 10.476], [5.007, 0.179, 9.291], [8.444, 2.309, 6.154], [2.673, 6.69, 23.684], [7.984, 6.622, 18.578], [2.669, 1.441, 23.687], [6.112, 0.906, 17.914], [6.171, 9.13, 23.743], [9.194, 2.807, 19.685], [4.418, 1.48, 21.733], [0.374, 6.344, 17.564], [9.672, 5.319, 22.213], [4.422, 2.734, 23.317], [0.922, 7.982, 23.315], [0.885, 6.2, 19.502], [7.92, 7.983, 23.314], [2.198, 6.008, 13.389], [0.88, 9.552, 19.325], [0.559, 0.302, 14.567], [7.92, 1.483, 21.732], [0.922, 2.732, 23.316], [0.593, 2.405, 19.732], [2.672, 9.131, 23.746], [2.645, 10.42, 20.134], [0.923, 4.204, 21.927], [0.917, 1.482, 21.731], [2.672, 3.882, 23.744], [9.67, 6.687, 23.685], [7.919, 6.733, 21.73], [0.362, 9.287, 17.375], [4.458, 5.578, 16.076], [6.17, 6.69, 23.685], [9.672, 3.878, 23.738], [2.878, 5.384, 20.14], [2.674, 0.069, 22.218], [7.793, 1.289, 19.355], [6.171, 1.441, 23.687], [6.171, 5.319, 22.214], [10.351, 5.085, 15.047], [9.673, 5.335, 20.187], [7.603, 8.122, 19.788], [4.45, 0.465, 19.232], [7.921, 9.456, 21.927], [6.171, 0.07, 22.217], [9.672, 9.127, 23.738], [6.172, 3.881, 23.742], [8.032, 4.618, 19.259], [4.419, 6.731, 21.728], [7.952, 9.19, 18.136], [5.658, 8.104, 19.588], [6.298, 0.099, 20.182], [6.185, 5.342, 20.167], [4.421, 4.204, 21.927], [4.421, 7.981, 23.315], [0.934, 1.012, 18.425], [8.823, 4.317, 17.441], [7.922, 2.734, 23.315], [9.368, 7.785, 17.289], [0.887, 4.412, 16.669], [4.421, 9.454, 21.928], [3.787, 2.296, 19.067], [4.727, 3.908, 19.633], [4.088, 6.968, 19.314], [9.673, 0.069, 22.215], [0.925, 9.455, 21.928], [2.672, 5.319, 22.215], [7.921, 4.206, 21.926], [9.67, 0.156, 20.114], [5.768, 9.187, 15.946], [6.615, 3.009, 19.405], [10.049, 7.961, 19.533], [0.603, 2.531, 16.302], [9.672, 1.437, 23.688], [0.92, 6.73, 21.73], [4.102, 7.431, 16.998], [8.099, 1.272, 10.477], [8.454, 3.069, 14.655], [8.938, 3.561, 11.031], [4.509, 5.257, 18.217], [7.766, 5.66, 12.475], [2.252, 7.815, 19.318], [6.733, 1.074, 14.672], [3.426, 9.344, 15.068], [2.741, 4.653, 16.138], [8.675, 1.189, 17.45], [6.252, 4.769, 16.097], [8.878, 9.702, 15.548], [7.171, 0.065, 16.502], [3.793, 9.916, 17.678], [0.284, 6.281, 13.493], [0.752, 8.299, 14.142], [10.457, 0.722, 16.538], [9.678, 9.504, 13.693], [2.14, 9.938, 13.602], [8.17, 4.843, 15.68], [8.575, 0.828, 12.893], [5.572, 9.682, 13.449], [1.084, 4.075, 18.78]]}, "structure_after_r2SCAN": {"cell_angstrom": [10.5, 10.5, 29.0], "elements": "O O O O Si O O Si O O O Si O O Si O O Si O O O O O O O O O O Si O Si O Si O O Si O Si O O O O Si O Si O O Si O O Si Si Si O O Si O O O O O Si Si O Si Si O Si Si Si O O O O O O O O O O Hf Hf Hf Hf Hf O Hf O O Hf Hf O O O O O O O O Hf O O O Hf Hf O Hf O O Hf Hf O Hf O O Hf O O O O O O Hf O O Hf Hf Hf O O Hf Hf Hf O Hf O O O O O O O O O La O O O O O O O O O O O Zr O Zr O Zr Zr Zr Zr O La O", "tags": "01000010101100001000110010110110011101110110101010101000111111100011011021212121222121112212122222112212122111122221211112211211211122221111122111111111111111111111111", "positions_angstrom": [[1.927, 1.31, 7.65], [8.899, 6.884, 15.504], [3.949, 4.829, 5.878], [0.362, 1.265, 5.529], [1.901, 1.433, 6.017], [4.692, 8.739, 5.394], [10.552, 5.209, 11.919], [2.369, 4.428, 6.008], [2.911, 1.295, 13.161], [0.579, 6.617, 7.452], [4.783, 5.88, 13.919], [7.644, 4.289, 11.649], [9.398, 4.539, 7.229], [5.057, 4.369, 8.079], [8.849, 8.543, 6.074], [2.846, 0.21, 5.502], [0.835, 9.697, 11.891], [0.757, 1.27, 8.766], [10.086, 7.746, 5.353], [2.122, 8.178, 5.873], [6.866, 8.169, 12.402], [1.306, 3.116, 11.81], [7.41, 8.107, 5.441], [7.438, 3.297, 8.455], [5.681, 2.474, 9.873], [5.612, 6.641, 6.688], [4.85, 8.132, 9.758], [2.287, 8.074, 10.278], [5.364, 5.053, 6.648], [3.695, 3.873, 12.483], [4.848, 1.228, 10.471], [6.166, 9.104, 7.512], [8.04, 3.655, 6.978], [3.384, 1.812, 10.76], [0.247, 4.924, 9.537], [8.828, 8.339, 9.278], [9.86, 1.13, 7.961], [4.423, 9.032, 16.323], [5.824, 0.712, 11.63], [0.258, 2.413, 9.781], [2.357, 2.89, 5.455], [8.221, 9.768, 9.686], [0.166, 3.908, 10.856], [6.804, 4.389, 6.167], [2.776, 2.552, 12.121], [1.598, 4.3, 7.464], [3.726, 8.925, 12.177], [5.981, 8.136, 6.205], [9.377, 7.749, 12.537], [1.528, 5.65, 5.254], [7.841, 2.023, 13.611], [9.491, 1.085, 6.374], [6.094, 3.843, 9.208], [8.904, 10.156, 5.922], [3.611, 9.394, 7.7], [0.962, 7.053, 5.935], [7.066, 3.013, 12.501], [10.337, 8.216, 9.815], [8.071, 7.19, 10.192], [1.161, 10.406, 9.491], [6.609, 4.728, 10.45], [7.995, 7.205, 11.837], [3.744, 7.842, 10.938], [8.875, 8.168, 7.648], [4.966, 9.235, 8.591], [0.256, 5.11, 7.967], [4.037, 6.322, 11.397], [3.706, 5.492, 12.781], [3.306, 9.262, 6.101], [1.038, 9.09, 10.385], [5.027, 0.189, 9.264], [8.444, 2.309, 6.154], [2.986, 6.822, 23.476], [8.291, 6.724, 18.358], [2.982, 1.572, 23.479], [6.355, 1.023, 17.744], [6.484, 9.262, 23.534], [9.508, 2.92, 19.489], [4.731, 1.612, 21.524], [0.665, 6.428, 17.344], [9.985, 5.451, 22.004], [4.734, 2.865, 23.109], [1.235, 8.114, 23.106], [1.185, 6.304, 19.278], [8.233, 8.115, 23.106], [2.306, 6.083, 13.288], [1.196, 9.642, 19.09], [0.663, 0.364, 14.361], [8.233, 1.615, 21.524], [1.234, 2.864, 23.107], [0.9, 2.474, 19.518], [2.985, 9.262, 23.538], [2.924, 10.568, 19.941], [1.236, 4.336, 21.718], [1.23, 1.613, 21.522], [2.985, 4.013, 23.536], [9.983, 6.819, 23.476], [8.232, 6.864, 21.522], [0.628, 9.376, 17.151], [4.727, 5.623, 15.894], [6.482, 6.821, 23.476], [9.984, 4.01, 23.53], [3.199, 5.487, 19.927], [2.987, 0.201, 22.01], [8.094, 1.418, 19.163], [6.484, 1.572, 23.479], [6.484, 5.451, 22.005], [10.588, 5.031, 14.896], [9.98, 5.459, 19.98], [7.912, 8.221, 19.577], [4.748, 0.584, 19.052], [8.234, 9.587, 21.718], [6.484, 0.201, 22.009], [9.985, 9.259, 23.53], [6.485, 4.013, 23.533], [8.337, 4.728, 19.067], [4.732, 6.862, 21.519], [8.231, 9.273, 17.928], [5.962, 8.213, 19.37], [6.607, 0.216, 19.987], [6.48, 5.48, 19.961], [4.734, 4.335, 21.719], [4.734, 8.113, 23.106], [1.225, 1.092, 18.198], [9.082, 4.383, 17.26], [8.235, 2.865, 23.107], [9.653, 7.856, 17.042], [1.185, 4.458, 16.488], [4.734, 9.585, 21.72], [4.077, 2.416, 18.885], [5.024, 4.017, 19.448], [4.402, 7.067, 19.084], [9.986, 0.2, 22.007], [1.238, 9.587, 21.72], [2.985, 5.45, 22.006], [8.234, 4.337, 21.717], [9.98, 0.281, 19.905], [5.965, 9.245, 15.814], [6.917, 3.134, 19.212], [10.355, 8.068, 19.308], [0.875, 2.589, 16.121], [9.985, 1.568, 23.479], [1.233, 6.862, 21.522], [4.331, 7.478, 16.838], [8.106, 1.31, 10.34], [8.69, 3.031, 14.5], [8.98, 3.568, 11.026], [4.834, 5.332, 18.012], [7.848, 5.665, 12.467], [2.551, 7.917, 19.112], [6.869, 1.108, 14.566], [3.586, 9.375, 14.97], [3.036, 4.674, 15.957], [8.911, 1.277, 17.255], [6.519, 4.824, 15.854], [9.049, 9.74, 15.392], [7.386, 0.114, 16.362], [4.034, 9.969, 17.559], [0.388, 6.345, 13.43], [0.854, 8.355, 14.081], [10.68, 0.81, 16.34], [9.776, 9.572, 13.522], [2.256, 9.888, 13.506], [8.445, 4.849, 15.48], [8.641, 0.838, 12.735], [5.668, 9.728, 13.352], [1.378, 4.162, 18.588]]}, "run_times": ["melt and quench of 2 cells with the learned potential PET-MAD, 64 runs (167 atoms): 2,457 to 5,868 s each on 4 vCPUs (AMD EPYC, Intel Xeon).", "r²SCAN relaxation, 128 runs (167 atoms): 83 to 925 s each on 16 vCPUs (AMD EPYC, Intel Xeon).", "HSE06 single point, 4 runs (167 atoms): 431 to 597 s each on 16 vCPUs (AMD EPYC)."]}